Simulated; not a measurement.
{"property": "adsorption energy", "adsorbate": "GeH4", "adsorbate_name": "germane", "adsorbate_formula": "H4Ge", "surface": "W(110), with half a layer of O in threefold hollows (2×1)", "series": ["Adsorption of the hydrides of Ge, As, Se and Br on W(110), with half a layer of O in threefold hollows (2×1), changing the element", "Adsorption of the compounds MH4 on W(110), with half a layer of O in threefold hollows (2×1), changing the central atom M", "Adsorption of GeH4 on metals with adsorbed O, changing the metal, with its usual cover of O"], "definition": "The energy of the slab with one adsorbate, less those of the relaxed clean slab and the free adsorbate, so that a negative one means binding. It has no zero-point, thermal or spin–orbit term.", "method": "Plane-wave PAW DFT, with a dipole correction and Gaussian smearing of 0.2 eV, extrapolated to none. r²SCAN+rVV10 relaxed the slabs at a cutoff of 570 eV with a Γ-centred 3×3 mesh. rev-vdW-DF2, vdW-DF2 and RPBE each relaxed the lowest structure and its references again, with no search of its own (so a looser form may be lower in it) and with the slab scaled to its own lattice, at 510 eV (570 for vdW-DF2). The free adsorbate is in a box, at Γ with 0.01 eV of smearing. The DFT code's cutoffs are the middle of a smooth edge, and its single points have its search for lower electronic states. The slab's runs have no spin.", "slab": "The slab was cut from the bulk crystal, with 4 atomic layers. The lowest 2 are held at the bulk's places. Its cell has 64 W and 8 O, and one adsorbate on one side, which is 0.88 per nm².", "search": "The learned potential PET-MAD with D3 and another learned potential proposed poses from 208 starts and 48 further moves. DFT took a few steps in 17 trials, and went on to relax 10. The search was for the whole molecule, and didn't look for its reactions, whose products may lie much lower. Whichever whole structure was lowest was relaxed further, with a tolerance of 0.005 eV/Å, and 2 that then reacted were dropped, with any similar ones. Starts were put in contact, so a barrier may lie between the gas and a structure here.", "known_errors": "This sort of face wasn't checked against measurements. On others r²SCAN+rVV10 mostly bound small adsorbates too strongly, with mean errors of 23% for atoms, radicals and CO on bare metals, 31% for other molecules there and 41% on bare conducting compounds. Against the RPA on its own structures, on Cu, Ru, Mo and TiN, r²SCAN+rVV10 bound molecules more strongly by 0.42 eV on average (44%, in 38 cases), and atoms and radicals by 0.45 eV (12%, in 17). rev-vdW-DF2 did so by 21% and 13%. In 70 random cases, two searches that were at least as thorough as this one differed by over 0.05 eV in five (by up to 1.2 eV, or about 50%), and in a sixth only one of them found a minimum with the molecule whole. So a lower structure is missed in a few per cent or more. In 25 cases, 1.3 to 2 times the area moved the energy by 0.02 eV on average (1%), and 0.19 at most. On ten metallic faces two more held layers moved CO's and O's energies by 0.06 eV on average (2%), and by 0.13 at most.", "outcome": "Each start reacted when DFT relaxed it, or ended in or near a structure that reacted when it was relaxed further, so there is no value for the whole adsorbate. The rest is for the lowest product of those starts or of the same at other sites, which needn't be the lowest that there is.", "energy_of_that_product_eV": {"r²SCAN+rVV10": -1.7, "rev-vdW-DF2": -1.48, "vdW-DF2": -0.7, "RPBE": -0.78}, "agreement": "The 4 functionals agree on the sign. They span 1.00 eV, or 59% of r²SCAN+rVV10's value.", "in_r²SCAN+rVV10": {"geometry": {"about": "A bond here is a distance within 0.4 Å of the sum of two covalent radii, or 0.3 Å with H.", "binding": "It is split into GeH3 (bonded to the surface's W) and H (bonded to the surface's W). Within the adsorbate 1 Ge–H bond opened.", "bonds_to_the_surface": {"adsorbate Ge (which had bonds to 4 H) to surface W (which had 1 O among its neighbours)": {"ang": [2.63, 2.74], "bond_index_ICOBI": [0.54, 0.28]}, "adsorbate H (which had bonds to 1 Ge) to surface W (which had 1 O among its neighbours)": {"ang": [1.88, 1.88, 1.97], "bond_index_ICOBI": [0.31, 0.28, 0.23]}, "adsorbate Ge (which had bonds to 4 H) to surface W (which had 2 O among its neighbours)": {"ang": [3.03], "bond_index_ICOBI": [0.14]}}, "height_of_its_lowest_Ge_over_the_outermost_O_ang": 1.12, "its_most_changed_bonds_free_and_adsorbed_ang": {"Ge–H": [[1.52, 1.792], [1.519, 1.529], [1.519, 1.528]]}, "largest_move_in_the_slab_but_for_H_ang": {"O": 0.18}, "shortest_distance_to_its_periodic_images_ang": 6.48}, "rVV10's_term_within_the_whole_eV": -0.36, "bader_charges_e": {"net_on_the_adsorbate's_atoms": -0.64, "at_its_closest_bonds_before_and_after": {"adsorbate H (which had bonds to 1 Ge)": [-0.33, -0.43], "surface W (which had 1 O among its neighbours)": [0.38, 0.56], "adsorbate Ge (which had bonds to 4 H)": [1.32, 0.72], "surface W (which had 2 O among its neighbours)": [0.65, 0.68]}}, "dipole_of_the_free_adsorbate_debye": 0.0, "work_function_clean_and_covered_eV": [5.13, 4.98], "d_band_centre_of_the_clean_site_from_the_fermi_level_eV": {"W": -0.18}, "other_relaxed_structures": [{"binding": "It is split into GeH3 (bonded to the surface's W) and H (bonded to the surface's W). Within the adsorbate 1 Ge–H bond opened.", "energy_from_the_same_zero_eV": -1.53}], "structure": {"about": "In Å, from the slab's nearest atom, with z along the outward normal.", "cell_ang": [[10.951, 0.0, 0.0], [-3.65, 10.325, 0.0], [0.0, 0.0, 25.0]], "adsorbate": ["Ge -1.99 3.60 2.29", "H -3.29 3.27 3.02", "H -1.09 0.95 1.20", "H -0.92 3.99 3.31", "H -2.66 5.17 1.73"], "nearest_atoms_of_the_slab": ["W 0.00 0.00 0.00", "W -1.86 5.15 0.03", "W -0.95 2.58 0.09", "W -2.66 -0.11 0.01", "W -4.49 5.06 0.01", "O -5.00 3.40 1.14", "O 1.48 0.81 1.17", "O -0.29 6.03 1.18", "O 0.68 3.42 1.22", "O -4.05 0.79 1.16", "W -3.60 2.46 -0.01", "W -2.74 7.75 -0.04", "O -5.89 5.98 1.16", "O -3.14 -1.78 1.16", "W -1.74 1.22 -2.22", "W 1.93 2.47 0.00", "O -1.31 8.56 1.15", "W -1.71 -2.69 0.02"]}}, "as_the_other_functionals_relaxed_it": {"rev-vdW-DF2": {"lattice_longer_by_percent": 0.3, "bond_from_its_Ge_to_W_ang": 2.66}, "vdW-DF2": {"lattice_longer_by_percent": 2.7, "bond_from_its_Ge_to_W_ang": 2.72}, "RPBE": {"lattice_longer_by_percent": 1.1, "bond_from_its_Ge_to_W_ang": 2.67}}, "orbital_levels_from_the_vacuum_eV": {"about": "An empty level within 1.2 eV of the vacuum is left out.", "r²SCAN+rVV10": {"free_adsorbate": {"highest_filled": -8.66}}}, "runs_below": "They are those on the slab with its adsorbate, and any that ran out of memory. The references' had like inputs, and are left out with their warnings. The first steps were stopped after six on purpose, which the DFT code can call a failure.", "run_times": ["relaxations with a learned potential, and not DFT (77 atoms): 18 s on one shared H100.", "search for poses with the learned potential PET-MAD-S 1.6.0 and D3 (77 atoms): 740 s on 16 vCPUs (AMD EPYC).", "r²SCAN+rVV10 first steps from several poses in the DFT code, 5 runs (77 atoms): 657 to 2,102 s each on 8 vCPUs (AMD EPYC, Intel Xeon).", "r²SCAN+rVV10 relaxation, 12 runs (77 atoms): 204 to 2,323 s each on 8 vCPUs (AMD EPYC, Intel Xeon).", "r²SCAN+rVV10 forces at displaced structures, for vibrations, in the DFT code, 2 runs (77 atoms): 3,412 to 3,706 s each on 8 vCPUs (AMD EPYC).", "run in the DFT code that needed more memory, 4 runs: 454 to 1,399 s each on 8 vCPUs (AMD EPYC, Intel Xeon).", "r²SCAN+rVV10 single point, 3 runs (77 atoms): 350 to 392 s each on 16 vCPUs (AMD EPYC).", "r²SCAN+rVV10 single point, 4 runs (77 atoms): 333 to 913 s each on 8 vCPUs (AMD EPYC, Intel Xeon).", "rev-vdW-DF2 relaxation (77 atoms): 288 s on 8 vCPUs (Intel Xeon).", "rev-vdW-DF2 single point (77 atoms): 108 s on 8 vCPUs (AMD EPYC).", "vdW-DF2 relaxation (77 atoms): 409 s on 8 vCPUs (AMD EPYC).", "vdW-DF2 single point (77 atoms): 127 s on 8 vCPUs (AMD EPYC).", "RPBE relaxation (77 atoms): 270 s on 8 vCPUs (AMD EPYC).", "RPBE single point (77 atoms): 113 s on 8 vCPUs (Intel Xeon)."]}